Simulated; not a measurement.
{"property": "XPS core-level shifts at a defect", "host": "crystalline InGaZnO₄, with Ga and Zn ordered in rows", "formula": "InGaZnO4", "space_group": "P2/m", "defect": "Ta on a site of Ga", "symbol": "Ta_Ga(+2)", "charge": 2, "series": ["Core-level shifts of the host's atoms around a guest on a site of Ga in crystalline InGaZnO₄, with Ga and Zn ordered in rows"], "method": "Every value is calculated by DFT, and not measured, in the plane-wave PAW program VASP 6.6.1. The cell has 168 sites, on a lattice from r²SCAN in our DFT code, with one mean-value k-point, a cutoff of 410 eV, a finer grid for the density than usual and the PAW files Ga_d_GW, In_d, O, Ta_pv and Zn. The start is the lowest state of this charge in an earlier search of many sites, shapes and spins, in r²SCAN and HSE06. Its relaxation is in the meta-GGA r²SCAN, as a closed shell. That state's bonds, charges and core levels are used to choose at most three atoms, within 5.5 Å of the defect. On that structure, r²SCAN, the screened hybrid HSE06 and the GGA PBEsol give each one's binding energy as the difference of two total energies (ΔSCF), without and with a whole core hole. Its electron leaves the cell, the valence electrons relax, and the atoms and the other core electrons are held. The hole has no spin, and there is no spin–orbit coupling. Such an energy holds a constant of the PAW file, so only its shift is given, from a reference in the same supercell. Our own code aligns each cell with the perfect one by its far atoms' core levels, and takes out the potential of a charged defect's images, as Kumagai and Oba's point charges (Phys. Rev. B 89, 195205) in the crystal's calculated static permittivity. Bader charges are from critic2, with the smooth valence density summed in the whole density's basins, so they can differ from all-electron ones. The warm-ups start from neutral atoms' density, which in a charged cell draws a harmless warning from VASP's mixer (BRMIX).", "definitions": "A positive shift is to a higher binding energy. It's that between two peaks of one sample, with one Fermi level, in the limit of few defects. A defect that moves the Fermi level also moves all the peaks together, which isn't counted. A charged defect's own potential is counted, with no screening by free carriers or by a nearby defect of the other sign. The initial-state part is from the Kohn–Sham core level in the ground state, and the screening part is the rest, which is negative where the electrons screen the hole better than at the reference. The final state is the one that an SCF with a closed shell reached, and there are no satellites, widths or intensities. Few atoms lie beside a dilute defect, so a shift doesn't show that its peak could be seen. A small v is a vacancy.", "lab_check": "This method missed its lab check, whose mark was a mean miss of 25%. On 36 shifts of a host's atom with one or two known bonds changed, r²SCAN's mean miss was 0.63 eV, or 56% of the measured shifts' mean size (59% in HSE06 and 52% in PBEsol). Of the 34 that were measured at 0.3 eV or more, it gave 33 the right sign and 1 almost no shift, but it gave the smaller shift of Si–H in silicon the wrong sign. All are lines of O, C, Si, Ge or As, so no metal's line was checked, and none was measured at a lone defect in a bulk crystal. They are of the same bond at a surface, at an interface or in a film, where its strain, screening and charge differ. Our shift was too large in 13 of the 14 where our defect was charged (mostly O–H), and too small in 15 of the 22 where it was neutral. On 6 shifts between two forms of a guest, mostly in heavily doped or implanted samples, r²SCAN's mean miss was 2.55 eV (89%), with every sign right. Most of that miss is from two shifts in SiO₂ between forms of opposite charge, which it made about 2.5 times too large.", "known_error": "In our tests in r²SCAN, a cell about twice as large moved 35 shifts at 16 charged defects by a mean 0.02 eV (1.5% of their mean size) and at most 0.08, and 12 shifts at 6 neutral ones by a mean 0.04 eV (6%) and at most 0.15, at a deep defect in silicon. A cutoff of 600 eV with harder PAW files for the light elements moved 20 shifts by a mean 0.01 eV (0.7%). Like atoms' core levels in the perfect cells differ by up to 0.04 eV, and mostly by under 0.01, so a shift of under 0.1 eV means little. Searching 47 defects again, with three times the random moves, found a state that was over 0.1 eV lower at 5 of their 154 stable charges (3%), all in oxides.", "notes": ["Ta's own line isn't given, as this defect is the reference for Ta's other forms in this crystal."], "lines": [{"line": "O 1s", "atom": "O2", "which": "the O whose bonds the defect changes most, or one of several such, which is on or near a site of its own, 1.9 Å from the nearest part of the defect", "neighbours_in_r²SCAN": "1 Ta at 1.85 Å and 2 Zn at 2.03 Å", "Bader_charge_in_r²SCAN_e": -1.21, "against": "the line of O on the same kind of site in the perfect crystal", "shift_eV": {"r²SCAN": 1.43, "HSE06": 1.49, "PBEsol": 1.32}, "shift_from_the_mean_line_of_all_its_sites_eV": {"r²SCAN": 1.5, "HSE06": 1.55, "PBEsol": 1.42}, "agreement_between_methods": "The three methods agree on the sign. They span 0.17 eV, or 12% of their mean size.", "parts_in_r²SCAN_eV": {"initial_state": 1.53, "screening": -0.1}, "alignment_and_images_included_in_r²SCAN_eV": 0.56, "reference_sites_in_r²SCAN": [{"is_this_atom's": true, "share": 0.25, "neighbours": "2 Ga at 1.88 to 2.15 Å and 2 Zn at 1.97 to 1.98 Å", "Bader_charge_e": -1.3, "shift_from_the_mean_eV": 0.07}, {"share": 0.25, "neighbours": "2 Ga at 1.89 to 1.90 Å and 2 Zn at 1.99 to 2.34 Å", "Bader_charge_e": -1.3, "shift_from_the_mean_eV": 0.27}, {"share": 0.25, "neighbours": "1 Zn at 1.98 Å and 3 In at 2.15 to 2.17 Å", "Bader_charge_e": -1.28, "shift_from_the_mean_eV": -0.24}, {"share": 0.25, "neighbours": "1 Ga at 1.94 Å and 3 In at 2.21 to 2.23 Å", "Bader_charge_e": -1.3, "shift_from_the_mean_eV": -0.1}], "shift_in_r²SCAN_in_a_cell_of_336_sites_eV": 1.44}, {"line": "Zn 2p", "atom": "Zn8", "which": "of the Zn at and around the defect, the one with the largest initial-state shift, which is on or near a site of its own, 3.3 Å from the nearest part of the defect", "neighbours_in_r²SCAN": "4 O at 1.92 to 2.07 Å", "Bader_charge_in_r²SCAN_e": 1.32, "against": "the line of Zn in the perfect crystal", "shift_eV": {"r²SCAN": 0.92, "HSE06": 0.95, "PBEsol": 0.88}, "agreement_between_methods": "The three methods agree on the sign. They span 0.07 eV, or 8% of their mean size.", "parts_in_r²SCAN_eV": {"initial_state": 0.96, "screening": -0.04}, "alignment_and_images_included_in_r²SCAN_eV": 0.55, "reference_sites_in_r²SCAN": [{"neighbours": "5 O at 1.97 to 2.34 Å", "Bader_charge_e": 1.33}], "shift_in_r²SCAN_in_a_cell_of_336_sites_eV": 0.95}, {"line": "Ga 2p", "atom": "Ga7", "which": "of the Ga at and around the defect, the one with the largest initial-state shift, which is on or near a site of its own, 3.3 Å from the nearest part of the defect", "neighbours_in_r²SCAN": "4 O at 1.85 to 1.91 Å", "Bader_charge_in_r²SCAN_e": 1.9, "against": "the line of Ga in the perfect crystal", "shift_eV": {"r²SCAN": 0.94, "HSE06": 0.97, "PBEsol": 0.9}, "agreement_between_methods": "The three methods agree on the sign. They span 0.07 eV, or 7% of their mean size.", "parts_in_r²SCAN_eV": {"initial_state": 0.96, "screening": -0.02}, "alignment_and_images_included_in_r²SCAN_eV": 0.55, "reference_sites_in_r²SCAN": [{"neighbours": "5 O at 1.88 to 2.15 Å", "Bader_charge_e": 1.93}], "shift_in_r²SCAN_in_a_cell_of_336_sites_eV": 0.97}], "structure_in_r²SCAN": {"shape": "One Ta lies on a 5-fold site of Ga, with 5 O at 1.85 to 2.14 Å.", "largest_force_eV_per_Å": 0.02, "triplet_above_the_closed_shell_at_this_structure_and_k_point_eV": 2.58, "nearest_and_most_shifted_atoms": {"columns": "atom, x, y and z (Å from the defect's middle), Bader charge (e), and initial-state shift (eV; Ga 2p, In 3d, O 1s and Zn 2p) from its own site in the perfect crystal, or for one of the defect's own atoms from its reference", "rows": ["Ta1 0.000 0.000 0.000 +2.82 –", "O2 -1.597 -0.927 0.111 -1.21 +1.53", "O3 1.612 -0.984 0.179 -1.24 +1.53", "O4 -0.045 1.890 0.174 -1.24 +1.52", "O5 0.038 0.023 -1.925 -1.27 +1.26", "O6 -0.062 -0.034 2.138 -1.32 +1.41", "Ga7 -1.642 -0.948 2.698 +1.90 +0.96", "Zn8 1.708 -0.949 2.698 +1.32 +0.96", "Zn9 0.030 1.957 2.696 +1.32 +0.96", "Ga10 -1.706 2.913 0.020 +1.93 +0.78", "Ga11 1.670 -2.935 0.020 +1.93 +0.78", "Zn12 -3.388 0.015 -0.078 +1.35 +0.81", "Zn13 -1.680 -2.948 -0.083 +1.34 +0.81", "Zn14 3.397 0.039 -0.046 +1.33 +0.81", "Zn15 1.729 2.934 -0.054 +1.33 +0.81", "In16 1.698 -0.969 -3.131 +1.95 +0.65"]}, "primitive_cell_Å": ["6.6346 0.0248 0.0275", "-1.6479 2.8543 0.0000", "1.6985 0.9806 8.6074"], "supercell_matrix": [[-2, -3, 1], [0, 3, -1], [-1, -3, -1]], "nearest_image_Å": 13.2}, "run_times": ["r²SCAN relaxation in VASP, with core levels and a triplet's single point (168 atoms): 1,932 s on 16 vCPUs (AMD EPYC).", "r²SCAN relaxation of the perfect cell in VASP, with core levels (168 atoms): 1,183 s on 16 vCPUs (AMD EPYC).", "r²SCAN single point in VASP, and its Bader charges in critic2, 2 runs (168 atoms): 718 to 760 s each on 16 vCPUs (AMD EPYC, Intel Xeon).", "r²SCAN single points without a core hole and with each, in VASP, from a semilocal warm-up, 4 runs (168 atoms): 829 to 3,129 s each on 16 vCPUs (AMD EPYC, Intel Xeon).", "HSE06 single point without a core hole, in VASP, from a semilocal warm-up, 2 runs (168 atoms): 3,777 to 4,921 s each on 16 vCPUs (AMD EPYC).", "HSE06 single point with a core hole, in VASP, from a semilocal warm-up, 9 runs (168 atoms): 2,747 to 4,081 s each on 16 vCPUs (AMD EPYC, Intel Xeon).", "PBEsol single points without a core hole and with each, in VASP, from a semilocal warm-up, 4 runs (168 atoms): 487 to 3,202 s each on 16 vCPUs (AMD EPYC).", "PBEsol single point without a core hole, in VASP, from a semilocal warm-up (168 atoms): 293 s on 16 vCPUs (AMD EPYC).", "r²SCAN relaxation in VASP, with core levels and a triplet's single point (336 atoms): 6,007 s on 32 vCPUs (AMD EPYC).", "r²SCAN relaxation of the perfect cell in VASP, with core levels (336 atoms): 3,218 s on 32 vCPUs (AMD EPYC).", "r²SCAN single points without a core hole and with each, in VASP, from a semilocal warm-up, 4 runs (336 atoms): 5,944 to 13,893 s each on 32 vCPUs (AMD EPYC, Intel Xeon)."]}